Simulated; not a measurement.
{"reaction": "[InCl2(OtBu)]2 → 2 InCl2(OtBu)", "what": "Splitting the dimer of (tert-butoxo)dichloroindium, in the gas", "ligands": {"OtBu": "tert-butoxo"}, "about": "Each species is calculated as one uncharged molecule in vacuum, in its lowest form found, whatever its form in a real solid, liquid or vapour. Molecules are chosen to fill series, and some have never been made.", "series": ["Splitting the dimer of MCl2(OtBu), in the gas", "Splitting the dimer of In(OtBu)Z2, in the gas", "Splitting the dimer of InCl2Z, in the gas"], "method": {"program": "The DFT code, in Gaussian basis sets, with all electrons and scalar relativity (X2C).", "structures": "Shapes, conformers and spins were searched with the learned potential OrbMol-v2. The lowest few of each spin were then relaxed in PBE0-D3(BJ), which also gave the harmonic vibrations. That used x2c-TZVPPall on C and H, and the energies' basis on other atoms.", "energies": "Single points on those structures, each with a search for lower electronic states, in x2c-TZVPPall (quadruple zeta from K on) with added diffuse functions, and with no counterpoise correction. Open shells are unrestricted, and so is a singlet where that lowers it. Each species has the spin that is lowest in ωB97M-V, which is the main method. ωB97M(2) is a double hybrid.", "CCSD(T)": "On restricted Hartree–Fock orbitals, in x2c-TZVPPall, plus MP2's change on going to x2c-QZVPPall with added diffuse functions. Hf to Hg instead have cc-pwCVTZ-PP and cc-pwCVQZ-PP, with core potentials. The valence is correlated, with any shells just under it, and the rest is frozen. It isn't extrapolated to a complete basis.", "thermal_terms": "An ideal gas at 1 bar, of rigid rotors with PBE0-D3(BJ)'s unscaled harmonic vibrations. The entropy of modes under about 100 cm⁻¹ is damped by Grimme's formula. Only one conformer counts, so entropies and free energies of floppy molecules are rough. All the methods share these terms, and the spin–orbit shift.", "charges_and_bond_orders": "Intrinsic charges and spin populations come from the DFT code's own form of intrinsic atomic orbitals, and bond orders are Wiberg–Mayer indices in similar orbitals.", "spin_orbit_coupling": "Its shift is that of self-consistent two-component PBE0, in a triple-zeta basis with spin–orbit core potentials on heavy atoms. A light degenerate radical has its first-order lowering instead, and a free F, Cl or Br atom has its hydride's shift plus that lowering (an atom's from the DFT code's built-in PBE atom)."}, "check_against_measurements": "This reaction counts as unchecked, as the check had too few cases like it. On 20 measured enthalpies of splitting dimers (halides of Li, Na, K, Al, Ga, In, Sn and Fe, and Al2Me6), ωB97M-V is off by a mean of 5 kJ/mol (3.1%), and passes the marks that were set beforehand.", "check_of_the_search": "Of 139 random reactions that were searched again, with 2.5 times the effort and other random starts, 0 of 263 species and 2 of 32 saddles came out over 4 kJ/mol lower. The largest fall in a barrier was 41 kJ/mol (13%). The reaction enthalpies moved by a mean of 0.1 kJ/mol (0.04%). That leaves out 1 whose repeat hadn't ended.", "products_less_reactants": {"enthalpy_at_298_K_kJ_per_mol": {"ωB97M-V": 264.9, "PBE0-D3(BJ)": 249.4, "r²SCAN-D4": 251.9, "ωB97M(2)": 263.4, "CCSD(T)": 264.2}, "agreement": "The 5 values agree on its sign. They span 16 kJ/mol, or 6% of ωB97M-V's.", "its_parts_kJ_per_mol": {"ωB97M-V electronic energy": 272.0, "spin–orbit shift": -0.3, "PBE0-D3(BJ) zero-point energy": -5.7, "heating to 298 K": -1.2}, "PBE0-D3(BJ)_entropy_at_298_K_J_per_mol_K": 215, "ωB97M-V_Gibbs_energy_at_1_bar_kJ_per_mol": {"298 K": 201, "500 K": 155, "700 K": 109}, "D3(BJ)_dispersion's_part_of_PBE0's_value_kJ_per_mol": 38.3}, "ceilings_on_the_rate": {"method": "A rough ceiling, as no path was searched: the equilibrium constant, times the rate at which the two products would rejoin if every collision of hard spheres 5 Å across did so, and at most kT/h. A barrier to rejoining, a change of spin or the need to line up makes the real rate lower, perhaps by powers of ten. It's the forward rate alone, in the high-pressure limit, so a small molecule at a reactor's pressure can be far slower, and a surface far faster. The rates aren't checked against measurements, and an error of 10 kJ/mol changes one 8-fold at 300 °C. The methods share their entropies, whose error can be tenfold too, and isn't in the spread.", "200 °C": {"log10_of_the_rate_per_s": {"ωB97M-V": -8.5, "PBE0-D3(BJ)": -6.8, "r²SCAN-D4": -7.1, "ωB97M(2)": -8.4, "CCSD(T)": -8.5}, "spread_across_methods_in_powers_of_ten": 1.7, "in_ωB97M-V": {"set_by": "the products' parting", "ΔH_kJ_per_mol": 262, "log10_of_the_prefactor_of_exp(−ΔH/RT)_per_s": 20.4}}, "300 °C": {"log10_of_the_rate_per_s": {"ωB97M-V": -3.4, "PBE0-D3(BJ)": -2.0, "r²SCAN-D4": -2.2, "ωB97M(2)": -3.3, "CCSD(T)": -3.3}, "spread_across_methods_in_powers_of_ten": 1.4, "in_ωB97M-V": {"set_by": "the products' parting", "ΔH_kJ_per_mol": 261, "log10_of_the_prefactor_of_exp(−ΔH/RT)_per_s": 20.4}}, "400 °C": {"log10_of_the_rate_per_s": {"ωB97M-V": 0.2, "PBE0-D3(BJ)": 1.4, "r²SCAN-D4": 1.2, "ωB97M(2)": 0.3, "CCSD(T)": 0.3}, "spread_across_methods_in_powers_of_ten": 1.2, "in_ωB97M-V": {"set_by": "the products' parting", "ΔH_kJ_per_mol": 259, "log10_of_the_prefactor_of_exp(−ΔH/RT)_per_s": 20.3}}}, "species": [{"species": "[InCl2(OtBu)]2", "name": "(tert-butoxo)dichloroindium dimer", "formula": "C8H18Cl4In2O2", "spin": "singlet", "starts_relaxed": {"by the learned potential": 64, "by DFT, until clearly higher": 2}, "in_PBE0-D3(BJ)": {"bonds_to_the_centre": [{"ligand": "Cl", "count": 4, "distances_Å": {"In–Cl": 2.317}, "bond_order": 0.87, "relaxed_force_constant_N_per_m": 211, "ligand's_intrinsic_charge_e": -0.38}, {"ligand": "OtBu", "count": 2, "binds": "bridging", "distances_Å": {"In–O": [2.102, 2.103]}, "sum_of_those_bonds'_orders": 0.93, "ligand's_intrinsic_charge_e": -0.33}], "angles_degrees": {"Cl–In–Cl": [120], "Cl–In–O": [112, 114], "O–In–O": [77]}, "distance_between_the_centres_Å": 3.291, "bond_order_between_the_centres": 0.02, "centre's_charge_e": {"intrinsic": 1.08, "Bader": 1.78}, "dipole_moment_D": 0.06, "highest_filled_level_eV": -8.79, "orbital_gap_eV": 6.64, "zero_point_energy_kJ_per_mol": 675.0, "entropy_at_298_K_J_per_mol_K": 687, "strongest_harmonic_infrared_bands_[cm⁻¹,km/mol]": [[382, 116], [628, 171], [941, 349], [1200, 219], [1400, 84]], "atoms_Å": "In 0.000 0.000 0.000; Cl 0.548 -2.251 0.026; Cl -2.086 0.681 -0.743; C 1.326 -0.474 3.516; C 0.375 0.635 3.105; C -1.069 0.174 3.171; C 0.586 1.881 3.947; O 0.645 0.999 1.734; H 1.192 -1.353 2.883; H 1.143 -0.768 4.552; H 2.363 -0.145 3.432; H -1.743 0.953 2.810; H -1.217 -0.729 2.570; H -1.346 -0.077 4.196; H 0.359 1.679 4.994; H 1.630 2.207 3.904; H -0.053 2.695 3.603; In 2.183 2.241 1.019; Cl 1.622 4.489 0.986; Cl 4.273 1.569 1.765; C 0.883 2.687 -2.523; C 1.829 1.582 -2.086; C 3.274 2.043 -2.139; C 1.629 0.326 -2.915; O 1.542 1.237 -0.713; H 1.009 3.573 -1.899; H 1.080 2.967 -3.560; H -0.155 2.358 -2.449; H 3.943 1.270 -1.758; H 3.413 2.954 -1.548; H 3.564 2.281 -3.163; H 1.872 0.514 -3.961; H 0.585 0.001 -2.882; H 2.263 -0.484 -2.551"}}, {"species": "InCl2(OtBu)", "name": "(tert-butoxo)dichloroindium", "formula": "C4H9Cl2InO", "spin": "singlet", "starts_relaxed": {"by the learned potential": 32, "by DFT, until clearly higher": 1}, "in_PBE0-D3(BJ)": {"bonds_to_the_centre": [{"ligand": "Cl", "count": 1, "distances_Å": {"In–Cl": 2.3}, "bond_order": 0.94, "relaxed_force_constant_N_per_m": 225, "ligand's_intrinsic_charge_e": -0.35}, {"ligand": "Cl", "count": 1, "distances_Å": {"In–Cl": 2.313}, "bond_order": 0.88, "relaxed_force_constant_N_per_m": 211, "ligand's_intrinsic_charge_e": -0.37}, {"ligand": "OtBu", "count": 1, "distances_Å": {"In–O": 1.958}, "bond_order": 0.82, "relaxed_force_constant_N_per_m": 313, "ligand's_intrinsic_charge_e": -0.4}], "angles_degrees": {"Cl–In–Cl": [118], "Cl–In–O": [117, 126]}, "centre's_charge_e": {"intrinsic": 1.12, "Bader": 1.69}, "dipole_moment_D": 2.56, "highest_filled_level_eV": -8.17, "orbital_gap_eV": 5.79, "zero_point_energy_kJ_per_mol": 334.6, "entropy_at_298_K_J_per_mol_K": 451, "strongest_harmonic_infrared_bands_[cm⁻¹,km/mol]": [[383, 86], [973, 121], [1212, 130], [3112, 52], [3139, 64]], "atoms_Å": "In 0.000 0.000 0.000; Cl -1.839 1.096 -0.841; Cl 2.082 0.901 -0.455; C 1.634 -2.940 0.585; C 0.692 -2.397 1.650; C 1.452 -1.547 2.657; C -0.029 -3.537 2.353; O -0.341 -1.624 1.040; H 2.393 -3.590 1.024; H 1.074 -3.515 -0.154; H 2.158 -2.125 0.076; H 0.762 -1.129 3.393; H 1.976 -0.726 2.158; H 2.203 -2.137 3.187; H -0.725 -3.142 3.094; H -0.596 -4.126 1.630; H 0.683 -4.193 2.857"}}], "notes_on_the_results": {"remarks": ["The dimer is bridged by 2 OtBu."]}, "run_times": ["search over shapes, conformers and spins, with the learned potential OrbMol-v2, 2 runs (17 to 34 atoms): 123 to 588 s each on 4 vCPUs (AMD EPYC).", "PBE0-D3(BJ) relaxations and vibrations, in the DFT code (34 atoms): 3,490 s on 16 vCPUs (AMD EPYC).", "single points in four functionals, with PBE0's charges and bond orders, in the DFT code (34 atoms): 412 s on 16 vCPUs (AMD EPYC).", "PBE0-D3(BJ) relaxations and vibrations, in the DFT code (17 atoms): 257 s on 8 vCPUs (AMD EPYC).", "single points in four functionals, with PBE0's charges and bond orders, in the DFT code (17 atoms): 174 s on 8 vCPUs (AMD EPYC).", "PBE0 single points without and with spin–orbit coupling, in the DFT code (34 atoms): 54 s on 16 vCPUs (AMD EPYC).", "CCSD(T) in a triple-zeta basis, and MP2 in a quadruple-zeta one, in the DFT code (34 atoms): 139 s on one H200.", "PBE0 single points without and with spin–orbit coupling, in the DFT code (17 atoms): 19 s on 8 vCPUs (AMD EPYC).", "CCSD(T) in a triple-zeta basis, and MP2 in a quadruple-zeta one, in the DFT code (17 atoms): 527 s on 16 vCPUs (AMD EPYC)."]}